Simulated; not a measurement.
{"formula": "ScCdSn", "space_group": "Cmmm", "property": "orbital make-up of the electronic states", "method": {"name": "r²SCAN, with Löwdin's projections of the states", "program": "our DFT code", "known_error": "In our tests on 61 crystals, our DFT code and VASP agreed within 0.05 eV on a centre and 1 point on a share nine times in ten, but another choice of orbitals often changes a share by 10 to 60% of itself, and typically moves a centre by 0.1 eV, or by 0.3 for an early metal's d and 0.7 for a metal's p."}, "notes": ["Our DFT code projects the states on free atoms' orbitals, made orthogonal by Löwdin's method, and our own script averages over energy, so counts and shares are approximate.", "A shell's centre is the mean energy of the middle 80% of its filled states, over all its element's atoms, and its marks are the means around their 10% and 90% points. Its count includes its share of the bonds, so a formally empty shell has one too.", "In our tests against measurement (in arXiv:1505.05245 and arXiv:2007.11150), r²SCAN put the d states of Zn and Cd 1.6 to 3.2 eV too high.", "Energies are from the Fermi level, and states are counted down to −17 eV. A shell may have gaps between its marks, so its centre is a mean and needn't be a level. Weight in a distant band can pull a mark far out, and the centre too.", "Densities of states are of both spins, and are converged to about 5%, except beside narrow peaks and in dips. Those at the Fermi level are averaged over about 0.1 eV, so beside a steep edge they take in its tail.", "The rest of the states lies in shells that aren't named, such as most elements' outer s, or in no orbital, as between the atoms. Most metals' empty p shells aren't projected on, so their neighbours' counts and shares take in part of that weight.", "The d shell of Sc is wide enough to take in part of the neighbours' states, so its weight in the filled states and at the Fermi level can be too high.", "These states are calculated without spin–orbit coupling, which would split Sn 5p."], "structure": {"cell": {"a": 4.324, "b": 14.389, "c": 4.264}, "sites": [["Sc", "4i", 0, 0.3399, 0], ["Cd", "2a", 0, 0, 0], ["Cd", "2c", 0.5, 0, 0.5], ["Sn", "4j", 0, 0.1677, 0.5]], "relaxed_in": "r²SCAN", "starting_structure": "a calculated one from the Open Quantum Materials Database"}, "values": {"filled_shells": {"Sc 3d": {"electrons_per_atom": 2.1, "centre_eV": -1.68, "lower_mark_eV": -5.5, "upper_mark_eV": -0.3}, "Cd 4d": {"electrons_per_atom": 10.0, "centre_eV": -9.37, "lower_mark_eV": -9.8, "upper_mark_eV": -8.9}, "Sn 5s": {"electrons_per_atom": 1.5, "centre_eV": -7.64, "lower_mark_eV": -9.9, "upper_mark_eV": -3.5}, "Sn 5p": {"electrons_per_atom": 3.3, "centre_eV": -2.92, "lower_mark_eV": -6.5, "upper_mark_eV": -1.0}}, "states_at_the_fermi_level_per_eV_per_atom": 0.43, "mean_states_per_eV_per_atom_in_ranges_from_the_fermi_level": {"−1.5 to 0 eV": 0.48, "−0.3 to 0 eV": 0.39, "0 to 0.3 eV": 0.5, "0 to 1.5 eV": 0.62}, "shares_at_the_fermi_level_percent": {"Sc 3d": 62, "Sn 5p": 14, "Sn 5s": 3, "the rest": 21}, "states_at_the_fermi_level_per_eV_per_atom_of_its_element": {"Sc 3d": 0.81, "Cd 4d": 0.006, "Sn 5s": 0.038, "Sn 5p": 0.18}}, "ground_state": {"method": "r²SCAN", "program": "our DFT code", "energy_above_hull_meV_per_atom": 26, "magnetic_order": "none"}, "notes_on_the_results": {"notes": ["Within 1.5 eV of the Fermi level the density of states, per eV and atom and averaged over about 0.1 eV, is highest (0.88) at the upper end of that range. Within 1.5 eV of the Fermi level it is lowest (0.39) at −0.20 eV."]}, "run_times": {"this_property": ["Our DFT code, r²SCAN single point with density of states (6 atoms, 648 k-points, 16×16×16 k-mesh for the density of states): 20 s on 16 vCPUs (AMD EPYC)."]}}